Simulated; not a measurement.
{"film": "amorphous In–Ga oxide (In:Ga = 1:5)", "defect": "one H in an oxygen vacancy", "series": "Single H atoms in oxygen vacancies in amorphous In–Ga oxide (In:Ga = 1:5), from site to site", "method": "Plane-wave PAW DFT in our DFT code, at the one k-point (¼, ¼, ¼) and at the film's own fixed lattice. r²SCAN found the structures, with the middle of a smooth cutoff at 330 eV in the searches and then at 540 eV. HSE06, DD-PBE0 and HISS are single points at those structures, at 510 eV. DD-PBE0 has 1/ε∞ = 0.298 of exact exchange, by the film's calculated ε∞, and HISS is a double range-separated hybrid. An even number of electrons was relaxed without spin, and then tested for a lower magnetic state in r²SCAN, but in the hybrids only at saddles with a narrow gap. \"HSE06, relaxed\" is no single point, but has each structure converged again in HSE06. At each charge DFT relaxed starting structures about the site, and for a full shell that stayed there a learned potential proposed more. The lowest form at the site was taken, which needn't be the lowest in the cell. Where hops were searched, it then settled, step by step, into any lower minimum that it reaches with its electrons kept, either over less than 0.2 eV or, if that minimum is no hop away, by a way no higher than its lowest hop. Values are for the settled form unless they say otherwise. Only forms with the H on metal were searched, and a hydroxyl beside trapped electrons may lie lower. Further electrons count as the defect's if a metal within 4.2 Å of the H has a good share of them, so their trap may be a new bond beside it. Some starts at −1 moved metals or an O by 1 to 3 Å to make room for one, and how fast such a form arises is unknown. The learned potential followed up only the first round of those starts, and only where that gave a new or lower form. A formation energy has the Fermi level at the conduction edge, counts O from ½O₂ and H from ½H₂ at rest, and has Kumagai and Oba's correction for a charge's images. A level (q/q′) is the Fermi level at which those charges tie. Levels are counted from the same method's conduction edge in the perfect cell, with its atoms at rest, so a negative one is in the gap and a positive one in the band. That edge is at Γ, from a 2×2×2 mesh. Electrons that spread over more than a quarter of the atoms are the band's, and give no value. Atoms' shares and charges, lengths and harmonic wavenumbers are r²SCAN's. A free energy adds the ideal gas and three modes for each atom that comes or goes, and no other change in the film's vibrations or edges. To see whether the glass itself had relaxed, each full shell's form was undone, with any missing O put back in the best of up to 25 holes. A form one hop away wasn't, and may include such a gain. It's the end of one of the lowest few hops, and others may end lower. In, Ga and Zn count as bonded to O within 2.65, 2.35 and 2.5 Å, and to H within 2.45, 2.2 and 2.25. A bond to O is broken or made if it passes that by 0.15 Å on both sides. Coordinates are in Å from the O, the vacant site, the H or the middle of two H.", "film's_making": "The film is modelled by 8 cubic, periodic and stoichiometric cells of 180 atoms, with no surface and no hydrogen of their own. A learned potential cooled each from a melt, at 10 K/ps from 1,900 to 700 K, at no pressure. r²SCAN relaxed the cells to zero pressure, though a cube keeps a shear stress of about 1 GPa, and aged them: it put a vacancy (neutral, and +2) or a proton at each O, or a hydride beside each metal atom, relaxed, undid that and relaxed again, and kept any form that was over 0.04 eV lower with no O–O or metal–metal bond. A wider search can still find lower ones. A sputtered or ALD film isn't made so, and its structure may differ.", "known_errors": "At 34 sites r²SCAN's search was repeated with twice the effort and another seed. Of their 60 forms, 49 kept their energy within 0.05 eV. Seven came out lower, by up to 0.4 eV (about 30% of r²SCAN's gap), and four higher, by up to 0.75. Forms in five compositions were relaxed again in cells eight times as large, in r²SCAN at the lower cutoff and with no new search. Some bare vacancies then gave their electrons to the band, and fell by 0.4 to 1.5 eV (30% of r²SCAN's gap or more), so the small cell can hold forms that a film wouldn't. They were all three neutral ones whose filled level lay within 0.3 eV of the conduction edge, three of 13 from there to 0.7, and seven of nine at +1 within 0.6, but none of 13 deeper forms. With electrons kept at the defect, 39 levels moved by 0.05 eV (root mean square; 4% of that gap), and 81 formation energies by 0.06, but 20 others, in which more than five atoms move over 0.5 Å, by 0.18 (15%). At the same structures, 16 r²SCAN levels differed in VASP by 0.04 eV, and 40 formation energies by 0.07 (root mean squares; 3 and 5% of the gap). From each method's conduction edge, 29 levels lay on average 0.57 eV higher in r²SCAN than in the RPA with G₀W₀'s edge, and 0.40 higher in HSE06 (19 and 14% of G₀W₀'s gap). DD-PBE0's and HISS's differed from the RPA's by 2 and 5% of it (root mean squares), though their gaps are 17% wider. Those tests were made before starts that rearrange the film were added at −1. With about twice the starts, that form's energy then stayed within 0.05 eV at 11 of 16 sites, fell at two, by up to 0.7 eV (about half of r²SCAN's gap), and rose at three, by up to 0.5. In cells eight times as large, 20 forms with two electrons trapped beside one H were relaxed again too. Five of the nine whose filled level lay over r²SCAN's conduction edge or within 0.3 eV of it gave them to the band, but none of 11 deeper ones. With their electrons kept, their levels moved by 0.05 eV (root mean square; 3% of r²SCAN's gap). ", "lab_check": "We found no measured thermodynamic level or formation energy of this defect in an amorphous film, so those and their trends with composition are unchecked. In crystalline ZnO, r²SCAN makes H on an O site a shallow donor, as is observed. Five of hydrogen's harmonic wavenumbers in crystalline ZnO and In₂O₃ were 5.3% from measured ones in r²SCAN (root mean square, with the stretches' anharmonicity taken out), which just misses our bar of 5%. This defect's two were 8% low and 5% high. HSE06's gap of amorphous InGaZnO₄ is 21% under measured ones, and DD-PBE0's and HISS's are 8 to 9% over.", "cell": {"atoms": "In12 Ga60 O108", "side_Å": 13.13, "film's_density_g/cm³": 5.5}, "site": "cell 6, site 141 (InGa2), an O that was chosen at random, apart from its cell's others", "that_O_in_the_perfect_film": {"its_metals_(and_how_many_O_each_has)": "Ga at 1.84 Å (5 O), Ga at 1.87 Å (4 O), In at 2.09 Å (5 O)", "Bader_charge_e": -1.3, "electron's_potential_energy_over_the_mean_at_O_eV": -0.05, "atoms_within_3.5_Å_xyz": "O 0.00 0.00 0.00; Ga 0.49 1.73 -0.39; Ga 1.17 -1.33 0.61; In -1.95 -0.14 0.72; O 2.25 -0.27 1.55; O -0.90 2.51 0.97; O -2.55 -0.31 -1.34; O -0.88 2.23 -1.72; O 1.68 -2.22 -0.98; O -1.46 0.38 2.67; O 0.25 -2.73 1.43; O 1.88 1.85 -1.76; O -1.17 -2.97 -0.97; O 1.69 2.89 0.55; Ga -2.12 1.04 -2.51; Ga -0.62 2.01 2.76"}, "cell's_gap_eV": {"r²SCAN": 1.68, "HSE06": 2.79, "DD-PBE0": 3.98, "HISS": 3.78, "HSE06, relaxed": 2.84}, "calculated_static_permittivity_in_the_correction": 11.8, "charges": [{"charge": "+1", "starting_structures": "29", "hydrogen_is": "H on metal", "hydrogen": [{"nearest_O_Å": 2.693, "its_metals": "Ga at 1.56 Å (3 O), In at 2.29 Å (5 O)", "Bader_charge_e": -0.4}], "from_the_chosen_site_Å": 0.43, "film's_change": {"furthest_move": "In by 1.56 Å", "move_over_0.5_Å": "2 In, 12 Ga and 22 O", "bonds_broken": "3 In–O and 10 Ga–O", "bonds_made": "6 In–O and 13 Ga–O"}, "atoms_within_3.5_Å_xyz": "H 0.00 0.00 0.00; Ga 1.45 0.56 0.12; In -1.98 1.04 0.50; O 2.16 -0.59 1.49; O -1.34 1.96 -1.35; O -2.60 -0.46 -0.99; O -1.66 0.23 2.34; O 2.21 1.12 -1.52; O 1.79 2.27 0.76; O 1.63 -2.52 -0.65; O -0.88 2.55 1.61; Ga 1.73 -2.43 1.29; Ga -2.32 0.74 -2.35", "H's_wavenumbers_cm⁻¹": [1908, 727, 630], "formation_energy_eV": {"r²SCAN": 3.17, "HSE06": 3.37, "DD-PBE0": 3.91, "HISS": 4.03, "HSE06, relaxed": 3.4}, "of_which_the_images'_correction_in_r²SCAN_eV": 0.09, "to_add_for_a_free_energy_eV": {"note": "Those two gases can't be in equilibrium together. In H₂, water sets a far lower potential for O, which wasn't calculated."}}, {"charge": "0", "starting_structures": "12, of which 5 gave electrons to the conduction band", "hydrogen_is": "H on metal", "hydrogen": [{"nearest_O_Å": 2.555, "its_metals": "Ga at 1.57 Å (3 O), In at 2.10 Å (5 O)", "Bader_charge_e": -0.42}], "trapped_electrons": {"of_the_highest_filled_level": "In with 4 O has 25% (and gains 0.35 e)"}, "from_the_chosen_site_Å": 0.39, "film's_change": {"furthest_move": "In by 1.37 Å", "move_over_0.5_Å": "2 In, 2 Ga and 2 O", "bonds_broken": "3 In–O and 2 Ga–O", "bonds_made": "4 In–O and 2 Ga–O"}, "trapped_electrons'_Kohn–Sham_level_eV": {"r²SCAN": 0.14, "HSE06": -0.19, "DD-PBE0": -1.1, "HISS": -0.51, "HSE06, relaxed": -0.5}, "formation_energy_eV": {"r²SCAN": 4.49, "HSE06": 4.36, "DD-PBE0": 4.42, "HISS": 4.68, "HSE06, relaxed": 4.33}}, {"charge": "−1", "starting_structures": "115, of which 33 gave electrons to the conduction band, 4 went to another place or bonding and 3 trapped their charge elsewhere in the film", "hydrogen_is": "H on metal", "hydrogen": [{"nearest_O_Å": 2.443, "its_metals": "Ga at 1.52 Å (3 O)", "Bader_charge_e": -0.37}], "trapped_electrons": {"of_the_highest_filled_level": "In with 3 O has 42% (and gains 1.08 e)"}, "from_the_chosen_site_Å": 0.98, "film's_change": {"furthest_move": "O by 2.98 Å", "move_over_0.5_Å": "18 O and 9 Ga", "bonds_broken": "2 In–O and 5 Ga–O", "bonds_made": "9 Ga–O"}, "atoms_within_3.5_Å_xyz": "H 0.00 0.00 0.00; Ga 0.32 1.48 -0.06; O 1.02 -2.19 -0.36; Ga 0.96 -1.74 1.46; In -2.14 -0.11 1.60; O 1.51 -0.20 2.23; O -1.24 2.23 -1.01; O 1.62 1.85 -1.38; O -2.96 -0.24 -0.56; O 1.13 2.77 1.02; Ga -2.53 1.05 -1.76", "H's_wavenumbers_cm⁻¹": [2085, 660, 536], "trapped_electrons'_Kohn–Sham_level_eV": {"r²SCAN": -0.42, "HSE06": -1.01, "DD-PBE0": -2.01, "HISS": -1.46, "HSE06, relaxed": -1.15}, "formation_energy_eV": {"r²SCAN": 4.54, "HSE06": 4.3, "DD-PBE0": 3.97, "HISS": 4.63, "HSE06, relaxed": 4.25}, "to_add_for_a_free_energy_eV": {"note": "Those two gases can't be in equilibrium together. In H₂, water sets a far lower potential for O, which wasn't calculated."}}], "level_(+1/−1)_from_the_conduction_edge_eV": {"r²SCAN": 0.68, "HSE06": 0.46, "DD-PBE0": 0.03, "HISS": 0.3, "HSE06, relaxed": 0.43}, "stable_charge_at_the_conduction_edge,_before_any_hop": {"r²SCAN": "+1", "HSE06": "+1", "DD-PBE0": "+1", "HISS": "+1", "HSE06, relaxed": "+1"}, "those_methods_agree_on_it": true, "formation_energy_of_this_site's_vacancy_with_no_H,_before_any_settling_elsewhere,_by_charge_eV": {"+2": {"r²SCAN": 4.8, "HSE06": 5.24, "DD-PBE0": 6.32, "HISS": 6.39, "HSE06, relaxed": 5.29}, "0": {"r²SCAN": 3.93, "HSE06": 3.74, "DD-PBE0": 3.84, "HISS": 4.2, "HSE06, relaxed": 3.74}}, "energy_of_filling_it_from_H₂,_for_each_H,_with_electrons_at_the_conduction_edge_eV": {"from charge 0 to +1": {"r²SCAN": -0.76, "HSE06": -0.37, "DD-PBE0": 0.07, "HISS": -0.17, "HSE06, relaxed": -0.34}, "from charge +2 to +1": {"r²SCAN": -1.62, "HSE06": -1.87, "DD-PBE0": -2.41, "HISS": -2.36, "HSE06, relaxed": -1.9}}, "notes": ["At charge +1, the film doesn't go back once the defect is undone, but in r²SCAN stays 0.44 eV over where it began.", "At charge 0, in r²SCAN, HSE06, HISS and relaxed HSE06, the highest filled level lies over the conduction edge or within 0.6 eV of it, so in a larger cell the band may take its electrons.", "At charge −1, the film doesn't go back once the defect is undone, but in r²SCAN stays 0.63 eV over where it began."], "note_on_the_runs": "A run of rough relaxations has up to four, with the time of all and the steps of the longest.", "run_times": ["rough r²SCAN relaxations of a search, in our DFT code, 76 runs (180 atoms): 87 to 4,733 s each on 4 vCPUs (AMD EPYC, AMD EPYC 9755, Intel Xeon).", "relaxations with a learned potential, and not DFT, 3 runs (180 atoms): 3 to 7 s each on one shared H100.", "rough r²SCAN relaxations of a search, in our DFT code, 9 runs (180 atoms): 10 to 48 s each on one H100.", "r²SCAN relaxation and single point, in our DFT code, 4 runs (180 atoms): 13 to 20 s each on one H100.", "single points in HSE06, DD-PBE0, HISS, with the search for lower states, in our DFT code, 5 runs (180 atoms): 40 to 103 s each on one H100.", "HSE06 relaxation and single point, in our DFT code, 5 runs (180 atoms): 22 to 64 s each on one H100.", "r²SCAN force constants by finite differences, in our DFT code, 3 runs (180 atoms): 415 to 498 s each on 8 vCPUs (AMD EPYC 9755).", "r²SCAN relaxation and single point, in our DFT code, 3 runs (180 atoms): 288 to 411 s each on 8 vCPUs (AMD EPYC 9755, Intel Xeon).", "the molecule O₂ in each method, in our DFT code (2 atoms): 52 s on one H200.", "the molecule H₂ in each method, in our DFT code (2 atoms): 52 s on one H200.", "single points in r²SCAN, HSE06, DD-PBE0, HISS, with the search for lower states, in our DFT code (180 atoms): 153 s on one H100.", "single points in HSE06, with the search for lower states, in our DFT code (180 atoms): 43 s on one H100."]}